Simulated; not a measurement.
{"formula": "Y4SnCSb", "space_group": "Cmcm", "property": "orbital make-up of the electronic states", "method": {"name": "r²SCAN, with Löwdin's projections of the states", "program": "our DFT code", "known_error": "In our tests on 61 crystals, our DFT code and VASP agreed within 0.05 eV on a centre and 1 point on a share nine times in ten, but another choice of orbitals often changes a share by 10 to 60% of itself, and typically moves a centre by 0.1 eV, or by 0.3 for an early metal's d and 0.7 for a metal's p."}, "notes": ["Our DFT code projects the states on free atoms' orbitals, made orthogonal by Löwdin's method, and our own script averages over energy, so counts and shares are approximate.", "A shell's centre is the mean energy of the middle 80% of its filled states, over all its element's atoms, and its marks are the means around their 10% and 90% points. Its count includes its share of the bonds, so a formally empty shell has one too.", "Energies are from the Fermi level, and states are counted down to −17 eV. A shell may have gaps between its marks, so its centre is a mean and needn't be a level. Weight in a distant band can pull a mark far out, and the centre too.", "Densities of states are of both spins, and are converged to about 5%, except beside narrow peaks and in dips. Those at the Fermi level are averaged over about 0.1 eV, so beside a steep edge they take in its tail.", "The rest of the states lies in shells that aren't named, such as most elements' outer s, or in no orbital, as between the atoms. Most metals' empty p shells aren't projected on, so their neighbours' counts and shares take in part of that weight.", "The d shell of Y is wide enough to take in part of the neighbours' states, so its weight in the filled states and at the Fermi level can be too high.", "These states are calculated without spin–orbit coupling, which would split Sb 5p and Sn 5p."], "structure": {"cell": {"a": 6.78, "b": 15.779, "c": 6.784}, "sites": [["Y", "4c", 0, 0.0902, 0.25], ["Y", "4c", 0, 0.4082, 0.25], ["Y", "8d", 0.25, 0.25, 0], ["Sn", "4c", 0, 0.8914, 0.25], ["C", "4c", 0, 0.2502, 0.25], ["Sb", "4c", 0, 0.6084, 0.25]], "relaxed_in": "r²SCAN", "starting_structure": "a calculated one from the Alexandria database"}, "values": {"filled_shells": {"Y 4d": {"electrons_per_atom": 2.0, "centre_eV": null, "lower_mark_eV": null, "upper_mark_eV": -0.7}, "Sn 5s": {"electrons_per_atom": 1.4, "centre_eV": -7.7, "lower_mark_eV": -7.9, "upper_mark_eV": -6.5}, "Sn 5p": {"electrons_per_atom": 3.3, "centre_eV": -2.19, "lower_mark_eV": -3.8, "upper_mark_eV": -1.4}, "C 2p": {"electrons_per_atom": 3.3, "centre_eV": -2.74, "lower_mark_eV": -4.1, "upper_mark_eV": -1.7}, "Sb 5s": {"electrons_per_atom": 1.5, "centre_eV": -10.05, "lower_mark_eV": -10.3, "upper_mark_eV": -9.3}, "Sb 5p": {"electrons_per_atom": 3.9, "centre_eV": -3.29, "lower_mark_eV": -4.3, "upper_mark_eV": -2.3}}, "states_at_the_fermi_level_per_eV_per_atom": 0.58, "mean_states_per_eV_per_atom_in_ranges_from_the_fermi_level": {"−1.5 to 0 eV": 0.19, "−0.3 to 0 eV": 0.39, "0 to 0.3 eV": 0.83, "0 to 1.5 eV": 0.82}, "shares_at_the_fermi_level_percent": {"Y 4d": 89, "Sn 5p": 2, "C 2p": 2, "Sb 5p": 1, "the rest": 5}, "states_at_the_fermi_level_per_eV_per_atom_of_its_element": {"Y 4d": 0.91, "Sn 5s": 0.009, "Sn 5p": 0.1, "C 2p": 0.068, "Sb 5s": 0.008, "Sb 5p": 0.057}}, "ground_state": {"method": "r²SCAN", "program": "our DFT code", "energy_above_hull_meV_per_atom": 48, "magnetic_order": "none"}, "notes_on_the_results": {"notes": ["Part of Y 4d lies far down, among the s bands, which pull its lower mark down to −7.7 eV, and can pull its centre too, which comes out at −2.82 eV, so neither is given as a value.", "Within 1.5 eV of the Fermi level the density of states, per eV and atom and averaged over about 0.1 eV, is highest (1.37) at the upper end of that range. Within 1.5 eV of the Fermi level it is lowest (0.044) at −0.65 eV."]}, "run_times": {"this_property": ["Our DFT code, r²SCAN single point with density of states (14 atoms, 6×6×6 k-mesh, 1,210-point k-mesh for the density of states): 46 s on 16 vCPUs (AMD EPYC)."]}}